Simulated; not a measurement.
{"formula": "Y2Ni3CuAl4", "space_group": "P-4m2", "property": "optical response and colour of a metal", "method": {"name": "r²SCAN", "program": "dft", "known_error": "In our tests on 21 metals, its reflectance near 633 nm missed the measured one by 4 percentage points in the median, but by 19 to 28 in copper, TiN and AuAl₂, and in an earlier test by 38 in VN."}, "notes": ["The spectrum is that of independent particles, without local fields or spin–orbit coupling. The free electrons' damping isn't calculated, but taken as 0.1 eV. The transitions between bands are smeared by 0.1 eV, and their lifetimes, which would smooth peaks and dips, are left out.", "A reflectance is a flat surface's at normal incidence, and the colour is that of its mirror reflection in daylight. They and ε are means over polarisations. The film is free-standing and has that mean ε, and the sunlight is AM1.5G. The sphere is far smaller than the wavelength, and a value for a range is a mean over photon energy.", "The lowest plasmon is taken as the first energy at which ε₁ rises through zero with an ε₂ under 2, or under 5 if that zero is sharp. The strongest peak of energy loss can lie far higher. Over 8 eV ε₁ often grazes zero, so the plasmon can be many eV wide, and another zero could have counted. Its energy hasn't been tested against measurement."], "values": {"unscreened_plasma_energy_of_free_electrons_eV": 4.98, "least_unscreened_plasma_energy_over_polarisations_eV": 4.06, "polarisation_of_plasmon_and_onset": "across c", "lowest_plasmon_eV": 15.25, "interband_onset_eV": null, "reflectance_percent": {"450 nm": 49, "550 nm": 56, "633 nm": 64, "650 nm": 64}, "permittivity_at_633_nm": {"ε1": -8.9, "ε2": 13}, "interband_ε2": {"0.5 eV": 93, "0.75 eV": 40, "1 eV": 23, "1.25 eV": 17, "1.5 eV": 15, "2 eV": 12, "3 eV": 7.7, "5 eV": 7.4}, "plasmonic_quality_−ε1/ε2_at_633_nm": 0.69, "colour_CIELAB": {"L*": 80, "a*": 3, "b*": 8, "C*": 9}, "sunlight_absorbed_by_an_opaque_piece_percent": 34, "daylight_through_a_10_nm_film_percent": 37, "width_of_hyperbolic_range_eV": 0.0, "absorption_of_a_small_sphere_in_water_um2_per_um3": {"400 to 700 nm": 27, "700 to 1350 nm": 5.5}, "mean_interband_ε2_from_800_to_2500_nm": 32}, "structure": {"cell": {"a": 4.121, "c": 9.692}, "sites": [["Y", "2g", 0, 0.5, 0.2468], ["Ni", "1a", 0, 0, 0], ["Ni", "2g", 0, 0.5, 0.631], ["Cu", "1b", 0.5, 0.5, 0], ["Al", "1c", 0.5, 0.5, 0.5], ["Al", "1d", 0, 0, 0.5], ["Al", "2g", 0, 0.5, 0.8736]], "relaxed_in": "r²SCAN", "starting_structure": "a calculated one from the Alexandria database"}, "ground_state": {"method": "r²SCAN", "program": "dft", "energy_above_hull_meV_per_atom": 68, "magnetic_order": "none"}, "notes_on_the_results": {"notes": ["The free electrons' plasma energy is 4.98 eV (5.4 across c and 4.1 along c). The plasmon is given for light polarised across c, where the crystal conducts best. That polarisation's ε₁ first rises through zero at 3.55 eV, but with an ε₂ of 6.8 that is too damped to count as a plasmon. The lowest zero that is sharp, or has little loss, is the plasmon at 15.25 eV.", "For light polarised across c, the ε₂ of the transitions between bands is already over 1 at 0.3 eV, the lowest energy that is looked at, so no onset is given. A clear window, in which it stays under 1 just above the plasmon, is looked for only where the plasmon lies under 5 eV.", "At 633 nm, depending on the polarisation, it reflects 66% across c and 60% along c, a contrast of 6 points.", "The absorption of a small sphere of it in water has no strong, clear peak between 0.5 and 5 eV, but rises to 62 μm² per μm³ by 5 eV. The sphere's plasmon needs ε₁ near −3.5 and a small ε₂.", "From 4.16 eV to 4.89 eV, ε₁ is negative for one polarisation and positive for another, and that is the widest of several such stretches. But to count as hyperbolic it has to be larger in size than ε₂ in both, and no such range is 0.05 eV wide. Within that stretch it comes nearest at 4.60 eV, where ε is 0.61 + 7.4i across c and −1.1 + 7.6i along c."]}, "run_times": {"this_property": ["r²SCAN single point with independent-particle optics (10 atoms, 384 k-points, 192-point k-mesh for the optics, 133 bands, k·p interpolation between the k-points): 86 s on 4 vCPUs (AMD EPYC)."]}}